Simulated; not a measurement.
{"formula": "NaCr2Cl6", "space_group": "C2/m", "property": "effective masses", "method": {"name": "r²SCAN+U without spin–orbit coupling or phonons, as the bare bands' conductivity masses, averaged over each edge's carriers at 300 K", "program": "The DFT code and BoltzTraP2 26.3.1", "known_error": "Our tests don't cover masses that fail their checks, or that are from a gap under 0.1 eV."}, "notes": ["Carrier masses, by BoltzTraP2 on the DFT code's bands in r²SCAN+U without spin–orbit coupling, whose gap is 0.06 eV. They are averaged over the carriers in all of a band edge's valleys at 300 K, with one relaxation time. Below, k is in the reciprocal axes of the conventional cell. The figures in these notes are only a guide, and aren't given as values.", "Values are capped at 50 mₑ. A heavier mass is only rough, and the interpolation's noise can make it far too light.", "These masses can depend strongly on the U, and with the same U two codes differed by a quarter in one of our tests. Real carriers in such a crystal may hop as small polarons, which are left out.", "The remaining notes are on the crystal's structure and ground state.", "In our tests on five chlorides and bromides, the gap in r²SCAN with a U was up to 1.5 eV too narrow.", "r²SCAN+U can choose the wrong magnetic order, or give one to a crystal that really has none.", "With a U, an order of the d orbitals can distort a crystal far more than it really does."], "caution": "Some of these results are doubtful; see the notes after them.", "values": {"electron_mass_mₑ": null, "hole_mass_mₑ": null}, "structure": {"cell": {"a": 6.178, "b": 11.111, "c": 6.081, "beta": 90.36}, "sites": [["Na", "2a", 0, 0, 0], ["Cr", "4h", 0, 0.3302, 0.5], ["Cl", "4i", 0.3555, 0, 0.7157], ["Cl", "8j", 0.1878, 0.1816, 0.272]], "relaxed_in": "r²SCAN+U (U = 1 eV on Cr)", "starting_structure": "a calculated one from the Alexandria database"}, "ground_state": {"method": "r²SCAN+U", "program": "dft", "energy_above_hull_meV_per_atom": 25, "magnetic_order": "ferromagnetic", "kind_of_order_is_decided_in_this_method": false}, "notes_on_the_results": {"notes": ["Electrons, whose edge lies at a point near k = (0.16, 1, −0.42): 4.56 mₑ along b, 5.31 at 17° from [10−1] and 37.3 at 16° from [101], with a harmonic mean of 6.91. Their density-of-states mass, that of one band with both spins which would hold as many carriers as all their valleys do, is 7.88 mₑ. At the edge's own wavevector, the next band of its spin lies 0.64 eV higher. Among the states within 0.1 eV of the edge, that vertical distance falls to about 0.46 eV. The other spin's edge lies about 2.18 eV higher.", "Holes, whose edge lies at the zone-boundary point k = (0, 0, 0.5): 2.31 mₑ at 18° from [10−1], 4.48 along b and 80 at 17° from [101], with a harmonic mean of 4.49. Their density-of-states mass, that of one band with both spins which would hold as many carriers as all their valleys do, is 6.48 mₑ. At the edge's own wavevector, the next band of its spin lies 2.13 eV lower. Among the states within 0.1 eV of the edge, that vertical distance falls to about 1.77 eV. The other spin's edge lies about 2.72 eV lower.", "With a gap under 0.1 eV the masses are unsure, since a slight error in the levels could close it, or change a light mass greatly.", "The remaining notes are on the crystal's structure and ground state.", "The crystal's relaxation began in space group P-31m with 9 atoms in the primitive cell, and didn't keep that symmetry.", "The magnetic order is undecided, since the lowest states are too close to rank with confidence."]}, "run_times": {"this_property": ["r²SCAN+U single point with band energies, 6 runs (9 atoms, 432 k-points, spin-polarised): from 19 s (bands at 84 k-points) to 2.4 min (bands at 320 k-points) on 16 vCPUs (Intel Xeon), summing to 5.8 min.", "BoltzTraP2, band interpolation and Boltzmann transport (9 atoms, 2 bands, 500 irreducible k-points): 4 s on 4 vCPUs (AMD EPYC).", "Together these used 93 vCPU-minutes."]}}